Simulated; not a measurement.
{"material": "AlN with Yb on 16.7% of the cation sites, stress-free", "series": ["AlN with 8 X on cation sites, in a cell of 48 formula units, stress-free: the element X changes", "AlN with n Yb on cation sites, in a cell of 48 formula units, stress-free: the number n changes"], "method": "Plane-wave PAW DFT in our DFT code, with static nuclei, in a neutral periodic cell of 48 formula units, Al40Yb8N48. Structures were searched with the learned potential PET-MAD, which also proposed the steps, and relaxed on r²SCAN+rVV10's forces at the k-point (¼, ¼, ¼). Values in r²SCAN, PBEsol and LDA are each relaxed again in that functional, on its own lattice, and HSE06's are single points on the r²SCAN+rVV10 structures. Energies, gaps and charges are taken on four k-points that include Γ, after a search for lower electronic states, which also tries spin in the main method, and in the others if the gap is narrow. A gap is between the last filled and the first empty level there, a defect's included. The smooth cutoff is centred at 570 eV, or 510 eV in HSE06. The cell's size and c/a are free, and it keeps its hexagonal or cubic shape. The cations are in one fixed quasi-random arrangement. The 4f shell of Yb is held in the core. Coordinations are Hoppe's effective ones, with their weighted bond lengths. The layered structure is the wurtzite's own cell, relaxed with each column's mean buckling held at zero, so it needn't be a minimum. Rock salt and zinc blende have a quasi-random arrangement of their own. Two cells' levels are lined up by the mean electrostatic potential at their N atoms. There is no vibrational, surface or interface energy.", "known_errors": ["The checks against measurements give mean differences, for r²SCAN+rVV10 unless another method is named. Our marks were set beforehand. A value's is in brackets, and changes between compositions or stresses have to be within 50% of their size, with 80% going the right way.", "The lattice constant a, against AlScN and GaScN films: 0.8% off on 13 values (mark 1%); the changes are 31% off; 9 of 9 go the right way. This met our marks.", "The ratio c/a, against AlScN, AlBN, GaScN and ZnMgO films: 0.9% off on 20 values (mark 1.5%); the changes are 33% off; 12 of 12 go the right way. This met our marks.", "The HSE06 gap, against AlScN, AlBN, AlYN and ZnMgO films: 12% off on 13 values (mark 10%); the changes are 39% off; 7 of 8 go the right way. This missed our marks.", "The dopant's share past which rock salt is lower than wurtzite, against where it first appears in films: 33% off on 4 values (mark 25%). This missed our marks. It's 49% against 35 to 40% in AlScN, 37% against 58% in ZnMgO, and 19% against 30% in AlCrN.", "Other dopants weren't checked, nor the effects of vacancies or strain.", "VASP's r²SCAN+rVV10 differs by 1% on 7 energies (of 339 meV per formula unit on average).", "In undoped crystals, on 33 energies (of 350 meV per formula unit on average), the differences from the RPA are 3% for r²SCAN+rVV10, 5% for r²SCAN, 9% for PBEsol, 6% for LDA and 4% for HSE06.", "A doped cell's stress-free phases are searched twice, the second time harder. So a lower form may remain.", "Another quasi-random arrangement of the dopants changed 36 energies between phases by 5% on average, and 27 meV per formula unit at most."], "energy_over_the_wurtzite_phase_meV_per_formula_unit": {"layered hexagonal (held flat)": {"r²SCAN+rVV10": 213.4, "r²SCAN": 223.1, "PBEsol": 172.7, "LDA": 170.1, "HSE06": 213.2, "methods_agree_on_the_sign": "yes"}, "rock salt": {"r²SCAN+rVV10": 327.0, "r²SCAN": 370.9, "PBEsol": 235.7, "LDA": 224.5, "HSE06": 334.2, "methods_agree_on_the_sign": "yes"}, "zinc blende": {"r²SCAN+rVV10": 79.3, "r²SCAN": 79.1, "PBEsol": 73.5, "LDA": 75.0, "HSE06": 84.1, "methods_agree_on_the_sign": "yes"}}, "lowest_of_these": {"r²SCAN+rVV10": "wurtzite", "r²SCAN": "wurtzite", "PBEsol": "wurtzite", "LDA": "wurtzite", "HSE06": "wurtzite"}, "changes": {"from": "AlN, stress-free", "the layered hexagonal (held flat) phase's energy over the wurtzite phase's, in meV per formula unit": {"r²SCAN+rVV10": -4.0, "r²SCAN": -4.3, "PBEsol": -12.0, "LDA": -11.1, "HSE06": -2.7, "methods_agree_on_the_sign": "yes"}, "the rock salt phase's energy over the wurtzite phase's, in meV per formula unit": {"r²SCAN+rVV10": 26.1, "r²SCAN": 28.7, "PBEsol": 27.0, "LDA": 30.5, "HSE06": 43.8, "methods_agree_on_the_sign": "yes"}, "the zinc blende phase's energy over the wurtzite phase's, in meV per formula unit": {"r²SCAN+rVV10": 31.4, "r²SCAN": 30.8, "PBEsol": 29.0, "LDA": 29.9, "HSE06": 31.8, "methods_agree_on_the_sign": "yes"}, "the wurtzite phase's gap, in eV": {"r²SCAN+rVV10": -0.78, "r²SCAN": -0.78, "PBEsol": -0.66, "LDA": -0.74, "HSE06": -0.77, "methods_agree_on_the_sign": "yes"}, "the wurtzite phase's last filled and first empty levels, in eV": {"HSE06": [0.06, -0.71]}}, "phases": {"wurtzite": {"search": "PET-MAD relaxed 51 starts, of which 51 kept this phase, and r²SCAN+rVV10 refined 2.", "r²SCAN+rVV10": {"a_A": 3.212, "c_A": 5.052, "c_over_a": 1.573, "mean_u": 0.3868, "least_and_most_buckling_of_a_column_A": [0.25, 0.67], "volume_per_cation_site_A3": 22.57, "by_element": {"Al": {"coordination": 4.0, "bond_A": 1.904, "bader_charge_e": 2.49}, "Yb": {"coordination": 4.0, "bond_A": 2.168, "bader_charge_e": 1.92}, "N": {"coordination": 3.7, "bond_A": 1.922, "bader_charge_e": -2.4}}}, "r²SCAN": {"a_A": 3.216, "c_A": 5.062}, "PBEsol": {"a_A": 3.22, "c_A": 5.055}, "LDA": {"a_A": 3.194, "c_A": 5.01}, "gap_eV": {"r²SCAN+rVV10": 4.11, "r²SCAN": 4.12, "PBEsol": 3.45, "LDA": 3.68, "HSE06": 4.86}}, "layered hexagonal (held flat)": {"r²SCAN+rVV10": {"a_A": 3.387, "c_A": 4.329, "c_over_a": 1.278, "mean_u": 0.5, "least_and_most_buckling_of_a_column_A": [0.0, 0.0], "volume_per_cation_site_A3": 21.5, "by_element": {"Al": {"coordination": 4.4, "bond_A": 1.961, "bader_charge_e": 2.51}, "Yb": {"coordination": 4.9, "bond_A": 2.182, "bader_charge_e": 1.91}, "N": {"coordination": 4.3, "bond_A": 1.983, "bader_charge_e": -2.41}}}, "r²SCAN": {"a_A": 3.391, "c_A": 4.338}, "PBEsol": {"a_A": 3.398, "c_A": 4.321}, "LDA": {"a_A": 3.372, "c_A": 4.279}, "gap_eV": {"r²SCAN+rVV10": 2.77, "r²SCAN": 2.8, "PBEsol": 2.31, "LDA": 2.24, "HSE06": 3.52}, "last_filled_and_first_empty_levels'_shifts_from_the_wurtzite_phase_eV": {"HSE06": [1.31, -0.02]}}, "rock salt": {"search": "PET-MAD relaxed 51 starts, of which 51 kept this phase, and r²SCAN+rVV10 refined 2.", "r²SCAN+rVV10": {"a_A": 4.2, "volume_per_cation_site_A3": 18.52, "by_element": {"Al": {"coordination": 5.7, "bond_A": 2.055, "bader_charge_e": 2.52}, "Yb": {"coordination": 5.9, "bond_A": 2.225, "bader_charge_e": 1.92}, "N": {"coordination": 5.6, "bond_A": 2.075, "bader_charge_e": -2.42}}}, "r²SCAN": {"a_A": 4.207}, "PBEsol": {"a_A": 4.206}, "LDA": {"a_A": 4.17}, "gap_eV": {"r²SCAN+rVV10": 2.57, "r²SCAN": 2.63, "PBEsol": 2.0, "LDA": 1.9, "HSE06": 3.34}, "last_filled_and_first_empty_levels'_shifts_from_the_wurtzite_phase_eV": {"HSE06": [1.2, -0.32]}}, "zinc blende": {"search": "PET-MAD relaxed 51 starts, of which 51 kept this phase, and r²SCAN+rVV10 refined 2.", "r²SCAN+rVV10": {"a_A": 4.492, "volume_per_cation_site_A3": 22.66, "by_element": {"Al": {"coordination": 4.0, "bond_A": 1.907, "bader_charge_e": 2.48}, "Yb": {"coordination": 4.0, "bond_A": 2.162, "bader_charge_e": 1.89}, "N": {"coordination": 3.7, "bond_A": 1.925, "bader_charge_e": -2.38}}}, "r²SCAN": {"a_A": 4.499}, "PBEsol": {"a_A": 4.5}, "LDA": {"a_A": 4.463}, "gap_eV": {"r²SCAN+rVV10": 3.46, "r²SCAN": 3.49, "PBEsol": 2.9, "LDA": 2.93, "HSE06": 4.16}, "last_filled_and_first_empty_levels'_shifts_from_the_wurtzite_phase_eV": {"HSE06": [-0.05, -0.75]}}}, "r²SCAN+rVV10_structure_of_the_wurtzite_phase": {"cell_A": [[9.637, 0.0, 0.0], [0.0, 11.128, 0.0], [0.0, 0.0, 10.104]], "fractional_positions": {"Al": "0.0026 0.0006 0.0000; 0.1627 0.2470 0.9984; 0.9977 0.1620 0.2487; 0.1609 0.4085 0.2468; 0.9930 0.0003 0.5009; 0.1561 0.2507 0.4988; 0.9972 0.1662 0.7496; 0.1607 0.4095 0.7536; 0.0083 0.5042 0.9958; 0.1582 0.7552 0.0030; 0.0039 0.6744 0.2500; 0.1567 0.9237 0.2476; 0.9945 0.4995 0.5073; 0.1538 0.7572 0.5019; 0.9958 0.6682 0.7500; 0.1572 0.9215 0.7544; 0.3282 0.9993 0.0023; 0.4993 0.2511 0.0056; 0.3291 0.1738 0.2455; 0.5073 0.4018 0.2510; 0.5057 0.2439 0.4950; 0.3290 0.1594 0.7532; 0.3300 0.4901 0.0135; 0.4978 0.7530 0.9984; 0.5047 0.9257 0.2540; 0.5100 0.7548 0.5096; 0.4991 0.9194 0.7505; 0.8340 0.2510 0.9947; 0.6707 0.1605 0.2553; 0.6749 0.9975 0.5032; 0.8336 0.2495 0.5060; 0.6683 0.1644 0.7445; 0.8400 0.4187 0.7540; 0.6647 0.4994 0.9982; 0.8443 0.7504 0.9972; 0.8399 0.9196 0.2545; 0.6770 0.5005 0.5109; 0.8353 0.7494 0.5067; 0.6762 0.6725 0.7536; 0.8411 0.9147 0.7474", "Yb": "0.3304 0.0034 0.4901; 0.5041 0.4040 0.7471; 0.3282 0.6722 0.2373; 0.3290 0.4929 0.4798; 0.3269 0.6710 0.7497; 0.6692 0.0014 0.9923; 0.8431 0.4134 0.2457; 0.6695 0.6727 0.2462", "N": "0.9976 0.0041 0.1885; 0.1583 0.2463 0.1865; 0.9948 0.1636 0.4408; 0.1335 0.4061 0.4316; 0.9977 0.0051 0.6896; 0.1632 0.2453 0.6916; 0.9983 0.1653 0.9383; 0.1668 0.4117 0.9435; 0.0254 0.5165 0.1810; 0.1478 0.7683 0.1862; 0.9969 0.6633 0.4418; 0.1417 0.9132 0.4329; 0.0030 0.5008 0.6974; 0.1413 0.7645 0.6883; 0.0038 0.6657 0.9369; 0.1651 0.9189 0.9442; 0.3307 0.0051 0.2013; 0.5047 0.2390 0.1934; 0.3288 0.1937 0.4312; 0.5292 0.4058 0.4442; 0.3265 0.9952 0.7051; 0.4962 0.2191 0.6792; 0.3326 0.1668 0.9453; 0.4952 0.4162 0.9599; 0.3353 0.4730 0.2084; 0.5006 0.7765 0.1791; 0.3324 0.6905 0.4626; 0.5215 0.9116 0.4408; 0.3157 0.4873 0.6912; 0.5203 0.7596 0.6954; 0.3281 0.6607 0.9755; 0.4796 0.9104 0.9351; 0.6722 0.9993 0.2073; 0.8323 0.2293 0.1820; 0.6727 0.1623 0.4451; 0.8341 0.4150 0.4616; 0.6725 0.9981 0.6998; 0.8332 0.2517 0.6949; 0.6637 0.1895 0.9296; 0.8388 0.4197 0.9485; 0.6526 0.4905 0.1818; 0.8534 0.7624 0.1840; 0.6698 0.6645 0.4613; 0.8348 0.9131 0.4458; 0.6860 0.5102 0.6992; 0.8368 0.7518 0.6940; 0.6693 0.6695 0.9482; 0.8554 0.9082 0.9328"}}, "run_times": ["one phase's search with PET-MAD, and its r²SCAN+rVV10 relaxations in our DFT code (96 atoms): 149 s on 4 vCPUs (AMD EPYC).", "one phase's search with PET-MAD, and its r²SCAN+rVV10 relaxations in our DFT code, 5 runs (96 atoms): 134 to 360 s each on 8 vCPUs (AMD EPYC, Intel Xeon).", "one route's r²SCAN+rVV10 relaxations and elastic bands in our DFT code, with starts and steps from PET-MAD (96 atoms): 566 s on 8 vCPUs (AMD EPYC).", "r²SCAN+rVV10 single points in our DFT code, with a search for lower electronic states and Bader charges (96 atoms): 501 s on 8 vCPUs (AMD EPYC).", "the phases, bands and saddle relaxed again in r²SCAN, in our DFT code, with steps from PET-MAD (96 atoms): 404 s on 8 vCPUs (AMD EPYC).", "r²SCAN single points in our DFT code, with a search for lower electronic states (96 atoms): 287 s on 8 vCPUs (Intel Xeon).", "the phases, bands and saddle relaxed again in PBEsol, in our DFT code, with steps from PET-MAD (96 atoms): 335 s on 8 vCPUs (AMD EPYC).", "PBEsol single points in our DFT code, with a search for lower electronic states (96 atoms): 179 s on 8 vCPUs (AMD EPYC).", "the phases, bands and saddle relaxed again in LDA, in our DFT code, with steps from PET-MAD (96 atoms): 316 s on 8 vCPUs (Intel Xeon).", "LDA single points in our DFT code, with a search for lower electronic states (96 atoms): 291 s on 8 vCPUs (Intel Xeon).", "HSE06 single points in our DFT code, with a search for lower electronic states (96 atoms): 1,101 s on 16 vCPUs (Intel Xeon)."]}